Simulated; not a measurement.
{"formula": "KCaDyCl6", "space_group": "P-31c", "property": "band gap", "method": {"name": "HSE06, without phonons or spin–orbit coupling", "program": "our DFT code"}, "notes": ["HSE06's band edges were sought on its k-mesh, at points where the ground state's bands lie at or near their edges, and where its own levels pointed to a narrower gap. So a place that symmetry doesn't fix is usually taken from those bands, and is only rough.", "Real 4f levels can lie within the gap, and absorb light below it.", "Coordinates of k are in the reciprocal axes of the conventional cell.", "The remaining notes are on the crystal's structure and ground state.", "Dy is calculated as trivalent, with its 4f electrons held in the core, so their moment and levels are left out. Its PAW file is pslibrary's, regenerated with an added f projector that was set by agreement with VASP."], "structure": {"cell": {"a": 7.008, "c": 12.86}, "sites": [["K", "2b", 0, 0, 0], ["Ca", "2c", "1/3", "2/3", 0.25], ["Dy", "2d", "2/3", "1/3", 0.25], ["Cl", "12i", 0.0096, 0.3729, 0.6335]], "relaxed_in": "r²SCAN+rVV10", "starting_structure": "a calculated one from the Alexandria database"}, "values": {"band_gap_eV": 6.81, "gap_type": "indirect", "valence_top_at": "near k = (0.22, 0, 0)", "conduction_bottom_at": "M", "least_direct_gap_eV": 6.86, "least_direct_gap_at": "M"}, "ground_state": {"method": "r²SCAN+rVV10", "program": "our DFT code", "energy_above_hull_meV_per_atom": 23, "band_gap_eV": 5.89, "magnetic_order_without_4f_moments": "none"}, "notes_on_the_results": {"notes": ["At their nearest, the two edges' k-points lie 0.29 Å⁻¹ apart."], "on_the_method": {"known_error": "In our tests on 19 halides to which it gave over 6 eV, HSE06 was 2 eV narrower than the measured gap on average."}}, "run_times": {"this_property": ["Our DFT code, HSE06 single point with band energies (18 atoms, 12 k-points, bands at 4 k-points): 1.9 min on 16 vCPUs (Intel Xeon)."]}}